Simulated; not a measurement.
{"formula": "La2NiRh", "space_group": "P2_1/m", "property": "orbital make-up of the electronic states", "method": {"name": "r²SCAN, with Löwdin's projections of the states", "program": "our DFT code", "known_error": "In our tests on 61 crystals, our DFT code and VASP agreed within 0.05 eV on a centre and 1 point on a share nine times in ten, but another choice of orbitals often changes a share by 10 to 60% of itself, and typically moves a centre by 0.1 eV, or by 0.3 for an early metal's d and 0.7 for a metal's p."}, "notes": ["Our DFT code projects the states on free atoms' orbitals, made orthogonal by Löwdin's method, and our own script averages over energy, so counts and shares are approximate.", "A shell's centre is the mean energy of the middle 80% of its filled states, over all its element's atoms, and its marks are the means around their 10% and 90% points. Its count includes its share of the bonds, so a formally empty shell has one too.", "Energies are from the Fermi level, and states are counted down to −12 eV, or −17 for La 5d. A shell may have gaps between its marks, so its centre is a mean and needn't be a level. Weight in a distant band can pull a mark far out, and the centre too.", "Densities of states are of both spins, and are converged to about 5%, except beside narrow peaks and in dips. Those at the Fermi level are averaged over about 0.1 eV, so beside a steep edge they take in its tail.", "The rest of the states lies in shells that aren't named, such as most elements' outer s, or in no orbital, as between the atoms. Most metals' empty p shells aren't projected on, so their neighbours' counts and shares take in part of that weight.", "The d shell of La is wide enough to take in part of the neighbours' states, so its weight in the filled states and at the Fermi level can be too high.", "The f shell of La is empty in the free atom, so its count is mixed in from other states, and its weight in the filled states and at the Fermi level depends much on the projection."], "caution": "The crystal's structure or ground state is in some doubt; see the notes after the results.", "values": {"filled_shells": {"La 5d": {"electrons_per_atom": 2.2, "centre_eV": -2.17, "lower_mark_eV": -3.7, "upper_mark_eV": -0.5}, "La 4f": {"electrons_per_atom": 0.2, "centre_eV": -1.79, "lower_mark_eV": -3.0, "upper_mark_eV": -0.5}, "Ni 3d": {"electrons_per_atom": 8.9, "centre_eV": -1.69, "lower_mark_eV": -2.7, "upper_mark_eV": -1.1}, "Rh 4d": {"electrons_per_atom": 8.4, "centre_eV": -2.48, "lower_mark_eV": -3.3, "upper_mark_eV": -1.3}}, "states_at_the_fermi_level_per_eV_per_atom": 0.6, "mean_states_per_eV_per_atom_in_ranges_from_the_fermi_level": {"−1.5 to 0 eV": 1.17, "−0.3 to 0 eV": 0.52, "0 to 0.3 eV": 0.79, "0 to 1.5 eV": 0.96}, "shares_at_the_fermi_level_percent": {"La 5d": 55, "Ni 3d": 10, "Rh 4d": 8, "La 4f": 6, "the rest": 21}, "states_at_the_fermi_level_per_eV_per_atom_of_its_element": {"La 5d": 0.66, "La 4f": 0.068, "Ni 3d": 0.24, "Rh 4d": 0.18}}, "structure": {"cell": {"a": 6, "b": 4.161, "c": 7.875, "beta": 109.17}, "sites": [["La", "2e", 0.23, 0.25, 0.4324], ["La", "2e", 0.2289, 0.25, 0.9331], ["Ni", "2e", 0.6573, 0.25, 0.7912], ["Rh", "2e", 0.6703, 0.25, 0.2889]], "relaxed_in": "r²SCAN", "starting_structure": "a calculated one from the Alexandria database"}, "ground_state": {"method": "r²SCAN", "program": "our DFT code", "energy_above_hull_meV_per_atom": 8, "magnetic_order": "none"}, "notes_on_the_results": {"notes": ["Within 1.5 eV of the Fermi level the density of states, per eV and atom and averaged over about 0.1 eV, is highest (3.50) at the lower end of that range. Within 1.5 eV of the Fermi level it is lowest (0.30) at −0.55 eV.", "The remaining notes are on the crystal's structure and ground state.", "Only estimates put some other structures of this formula higher, so one may still be lower. They rest partly on a stored DFT result in our DFT code's r²SCAN+rVV10, shifted by a fit to the scale of our DFT code's r²SCAN, and partly on a structure that a learned potential relaxed, and DFT didn't."]}, "run_times": {"this_property": ["Our DFT code, r²SCAN single point with density of states (8 atoms, 270 k-points, 1,728-point k-mesh for the density of states): 41 s on 16 vCPUs (AMD EPYC)."]}}